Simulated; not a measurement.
{"formula": "NdAu3Al7", "space_group": "R-3c", "property": "surface energy and work function", "of": {"face": "(1 0 -1 1)", "terminations": ["Al, with AuAl at 0.69 Å and Al at 1.23 Å beneath it as cut", "Al, with AuAl at 0.66 Å and Nd at 1.12 Å beneath it as cut"]}, "method": {"name": "r²SCAN on a slab", "program": "our DFT code", "known_error": "In our r²SCAN tests, work functions were 0.2 eV too low on average and up to 0.7 (37 faces of 16 crystals), and five elements' mean surface energies within 21% of measurement; compounds' are untested."}, "notes": ["The surface stress is rough: in our test on one face of a metal, it went from 0.8 to 1.9 N/m with the mesh and the thickness.", "The cut isn't flat, but goes round some atoms.", "The cut breaks 15.0 Al–Al (2.80 to 2.90 Å), 11.6 Au–Al (2.62 to 2.67 Å), 10.0 Nd–Al (3.31 to 3.39 Å) and 5.0 Nd–Au (3.26 Å) bonds per nm², for the two new faces together.", "The slab's two sides differ, so its energy and stress are their means, and any pair of numbers is in the order of the terminations.", "The slab is bare and stoichiometric. A learned potential (PET-OMat) chose its cut and starting positions, from which r²SCAN relaxed it, with its middle held. A reconstruction may have been missed, and no other thickness was tried.", "The values leave out spin–orbit coupling.", "The remaining notes are on the crystal's structure and ground state.", "Nd is calculated as trivalent, with its 4f electrons held in the core, so their moment and levels are left out. Its PAW file is pslibrary's, regenerated with an added f projector that was set by agreement with VASP.", "The ground state's values with spin–orbit coupling are our DFT code's without it, plus the changes that VASP finds in r²SCAN, since our DFT code can't add it with our PAW files that hold 4f electrons in the core."], "caution": "Some of these results are doubtful; see the notes after them.", "structure": {"cell": {"a": 8.111, "c": 21.089}, "sites": [["Nd", "6b", 0, 0, 0], ["Au", "18e", 0.3225, 0, 0.25], ["Al", "6a", 0, 0, 0.25], ["Al", "36f", 0.0099, 0.2041, 0.1371]], "relaxed_in": "r²SCAN", "starting_structure": "a measured one from the Crystallography Open Database", "slab": {"atoms": 44, "thickness_A": 13.3, "surface_cell": {"a": 8.11, "b": 8.45, "gamma": 118.7}}}, "values": {"mean_surface_energy_J_per_m2": 1.32, "work_function_eV": [4.29, 4.04], "mean_tensile_surface_stress_averaged_over_directions_N_per_m": 0.2, "outer_atoms_move_out_from_slab_middle_A": [{"Al": -0.28}, {"Al": -0.86}]}, "ground_state": {"method": "r²SCAN", "program": "our DFT code", "energy_above_hull_meV_per_atom": 14, "magnetic_order_without_4f_moments": "none"}, "notes_on_the_results": {"notes": ["Relaxing forms new Au–Al bonds of 2.77 Å in place of severed ones.", "It moves Al atoms by up to 1.1 Å, so the values are of a face that has rearranged, and may no longer end as it was cut.", "Another cut of this face gives 1.36 J/m², as the mean of its two sides.", "Another cut of this face gives 1.41 J/m²."]}, "run_times": {"this_property": ["The learned potential PET-OMat, first guess at the structure, which DFT may not use (22 atoms): 8 s on 4 vCPUs (AMD EPYC).", "The learned potential PET-OMat, screening and relaxations of candidate slabs, 4 runs (at most 112 atoms): from 1.7 min (1 face) to 6.4 min (14 faces) on 16 vCPUs (AMD EPYC), summing to 13 min.", "Our DFT code, r²SCAN relaxation in a fixed cell, 8 runs (cell with vacuum): from 37 s (44 atoms, 25 k-points, 6 steps) to 6.2 min (88 atoms, 15 k-points, 10 steps) on 16 vCPUs (AMD EPYC), summing to 22 min.", "Our DFT code, r²SCAN single point, 14 runs: from 34 s (22 atoms, 490 k-points) to 4.5 min (88 atoms, 28 k-points, cell with vacuum) on 16 vCPUs (AMD EPYC), summing to 28 min.", "Together these used 17 vCPU-hours.", "These runs were for 8 cuts of its faces together."]}}